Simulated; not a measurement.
{"material": "amorphous Hf₄₅Si₃₂Al₂₃ oxide", "family": "amorphous high-κ oxides", "design": {"base": "Hf", "second": "Al", "second_percent": 23, "third": "Si", "third_percent": 32, "fourth": null, "fourth_percent": 0, "nitrogen": 0}, "nominal_atomic_percent": {"Al": 7.97, "Hf": 15.6, "O": 65.34, "Si": 11.09}, "method": "One cell of this glass, which learned potentials quenched from the melt and DFT then relaxed. One cell's values scatter about the glass's. Springs kept the hot anions from pairing. So fast a quench leaves more disorder than a real glass has, and the composition may really crystallise or unmix. VASP then calculated the cells in r²SCAN+rVV10 at one k-point, without spin. A cell counts as relaxed if no force is over 0.15 eV/Å. A learned potential proposes how the ions follow a strain or a field, and directions in which it slides are pinned. That can leave one cell's modulus a fifth too high. The moduli are Voigt's averages, an upper bound. Neighbours are counted within 1.32 times the cation's usual distance to its three nearest anions, and their means are over the cations. The mean bond length averages each kind of bond's median. The formation energy is from the elements' crystals and molecules, whose runs had their own cutoff and k-meshes, with no correction. The electrons' responses are plain r²SCAN's. The spectrum is of independent electrons on a finer mesh, with the empty bands raised by HSE06's shift. Tauc's line is fitted where α is 30,000 to 200,000 per cm, and no gap is given where it ends well below the cells' lowest transitions. The index is at 633 nm, from ε∞ in a finite field, with that spectrum's dispersion.", "check_against_measurements": {"summary": "Against measurements on dense films and bulk glasses of oxides and oxynitrides, this method's mean error, and its root-mean-square error in a change, were: density 1% low and 5% (45 cases); Young's modulus 18% low and 21% (29 cases); index 1% high and 3% (34 cases); dielectric constant κ 3% low and 37% (76 cases); Tauc gap 13% low and 23% (31 cases, and 1 with no value). Over amorphous materials of all sorts, they were 1% high and 2% for 50 bond lengths, and 1% high and 13% for 53 coordination numbers. No formation energy or thermal conductivity was compared.", "properties": {"density": {"bar": "met", "least_change_taken_as_resolved": "12%"}, "Young's modulus": {"bar": "missed, with an error in a change of 21% (23% among films), against a bar of 11% and 64% for predicting no change", "least_change_taken_as_resolved": "26%"}, "refractive index": {"bar": "missed, with an error in a change of 4.1% among films, against a bar of 3.5% and 19% for predicting no change", "least_change_taken_as_resolved": "7%"}, "dielectric constant κ": {"bar": "missed, with an error in a change of 37% (45% among films), against a bar of 15% and 90% for predicting no change", "least_change_taken_as_resolved": "57%"}, "Tauc gap": {"bar": "missed, with an error in a change of 23%, against a bar of 9% and 39% for predicting no change", "least_change_taken_as_resolved": "26%"}, "mean bond length": {"bar": "missed, with an error in a change of 2.7% among films, against a bar of 2% and 22% for predicting no change", "least_change_taken_as_resolved": "4%"}, "mean coordination number": {"bar": "missed, with an error in a change of 13% (15% among films), against a bar of 10% and 69% for predicting no change", "least_change_taken_as_resolved": "17%"}}}, "atoms_in_the_cell": {"Al": 8, "Hf": 15, "O": 64, "Si": 11}, "density_g_per_cm3": 5.677, "youngs_modulus_gpa": 108.096, "mean_coordination": 5.029, "mean_bond_length_angstrom": 1.914, "formation_energy_ev_per_atom": -3.331, "static_dielectric_constant": 10.345, "refractive_index": 1.8, "tauc_gap_ev": 6.065, "bulk_modulus_gpa": 88.049, "shear_modulus_gpa": 41.724, "electronic_dielectric_constant": 3.173, "hse06_gap_between_levels_at_gamma_ev": 5.273, "failures": [], "structure_from_the_learned_potential": {"cubic_cell_side_angstrom": 10.745, "positions_angstrom": {"Al": [[10.441, 0.088, 1.634], [7.92, 0.96, 1.98], [3.832, 2.027, 1.176], [7.852, 3.985, 3.396], [7.79, 4.611, 6.334], [8.17, 3.872, 10.711], [5.996, 9.41, 3.442], [5.393, 9.84, 0.659]], "Hf": [[3.443, 4.718, 4.828], [9.497, 2.208, 7.875], [7.573, 6.611, 0.833], [0.188, 5.771, 10.538], [8.876, 1.39, 4.778], [4.255, 7.928, 5.375], [6.471, 9.977, 6.638], [8.164, 9.491, 9.962], [0.205, 5.261, 3.061], [2.905, 5.747, 8.182], [8.909, 7.282, 7.906], [1.566, 1.766, 6.54], [4.738, 2.511, 7.405], [1.036, 9.077, 8.574], [5.955, 4.961, 8.63]], "O": [[2.552, 8.786, 5.155], [0.836, 4.225, 1.21], [0.771, 9.481, 1.713], [7.517, 8.834, 7.988], [9.451, 0.641, 3.003], [10.631, 7.898, 6.865], [6.076, 2.645, 9.155], [6.301, 7.738, 4.274], [6.968, 4.629, 2.031], [8.848, 3.562, 9.128], [4.918, 8.627, 7.268], [0.911, 7.793, 10.294], [4.857, 8.73, 2.231], [0.064, 9.427, 4.798], [0.119, 6.801, 4.319], [1.86, 5.198, 9.696], [8.645, 7.742, 5.296], [6.482, 0.044, 10.223], [7.447, 5.308, 4.663], [5.047, 6.154, 1.543], [2.977, 1.547, 8.131], [8.726, 7.305, 10.008], [7.836, 10.648, 5.397], [4.535, 9.04, 10.019], [10.351, 1.276, 6.135], [4.788, 3.472, 0.987], [3.262, 3.019, 5.983], [0.311, 6.793, 1.636], [3.743, 6.774, 3.716], [5.222, 9.775, 4.974], [0.539, 1.549, 8.653], [9.463, 5.423, 6.369], [6.709, 10.487, 2.327], [4.399, 0.477, 1.02], [9.568, 3.989, 3.549], [8.251, 6.952, 2.723], [7.537, 2.256, 3.366], [8.225, 0.902, 8.813], [2.526, 2.425, 2.279], [9.873, 9.249, 8.884], [2.733, 7.598, 1.394], [1.76, 4.58, 3.952], [1.55, 5.628, 6.705], [8.395, 2.91, 6.213], [4.795, 6.595, 8.947], [2.389, 2.279, 10.58], [6.881, 5.084, 10.353], [5.653, 0.809, 7.262], [4.049, 6.096, 6.235], [1.905, 0.718, 4.851], [6.843, 8.448, 0.465], [2.756, 7.85, 8.333], [6.095, 3.93, 6.795], [0.361, 3.49, 7.148], [7.663, 2.187, 0.477], [4.088, 4.154, 8.473], [7.362, 5.965, 7.556], [1.47, 10.305, 6.975], [1.884, 10.418, 9.764], [0.223, 1.624, 1.033], [8.943, 10.541, 0.729], [4.838, 4.276, 3.52], [9.18, 5.095, 0.713], [10.373, 5.839, 8.559]], "Si": [[1.952, 1.227, 9.389], [7.028, 1.501, 9.791], [4.344, 8.175, 8.745], [5.317, 4.556, 2.005], [10.312, 7.945, 5.256], [4.067, 7.307, 2.215], [1.384, 2.692, 1.196], [0.093, 5.082, 7.133], [7.696, 6.909, 4.226], [1.211, 8.078, 1.139], [1.504, 9.987, 5.346]]}}, "structure_relaxed_by_dft": {"cubic_cell_side_angstrom": 10.732, "positions_angstrom": {"Al": [[10.43, 0.097, 1.628], [7.91, 0.965, 1.981], [3.824, 2.016, 1.179], [7.826, 3.972, 3.411], [7.779, 4.614, 6.339], [8.173, 3.868, 10.713], [5.983, 9.418, 3.446], [5.399, 9.822, 0.668]], "Hf": [[3.42, 4.728, 4.816], [9.486, 2.202, 7.864], [7.559, 6.604, 0.843], [0.189, 5.772, 10.513], [8.868, 1.4, 4.773], [4.256, 7.913, 5.364], [6.459, 9.964, 6.631], [8.153, 9.467, 9.949], [0.177, 5.248, 3.039], [2.916, 5.735, 8.167], [8.904, 7.287, 7.892], [1.568, 1.777, 6.526], [4.726, 2.513, 7.385], [1.039, 9.055, 8.549], [5.961, 4.935, 8.634]], "O": [[2.546, 8.773, 5.142], [0.844, 4.229, 1.205], [0.78, 9.484, 1.707], [7.497, 8.823, 7.984], [9.449, 0.66, 2.995], [10.642, 7.886, 6.852], [6.07, 2.645, 9.148], [6.284, 7.735, 4.29], [6.965, 4.633, 2.039], [8.834, 3.558, 9.123], [4.912, 8.612, 7.256], [0.908, 7.789, 10.27], [4.854, 8.714, 2.244], [0.059, 9.425, 4.787], [0.099, 6.788, 4.303], [1.852, 5.181, 9.669], [8.63, 7.736, 5.313], [6.478, 0.038, 10.216], [7.434, 5.306, 4.667], [5.045, 6.145, 1.537], [2.979, 1.549, 8.118], [8.711, 7.298, 10.006], [7.824, 10.638, 5.384], [4.537, 9.027, 10.011], [10.339, 1.275, 6.127], [4.785, 3.46, 0.986], [3.259, 3.027, 5.973], [0.314, 6.793, 1.63], [3.725, 6.756, 3.708], [5.203, 9.772, 4.976], [0.538, 1.552, 8.641], [9.45, 5.422, 6.355], [6.705, 10.468, 2.315], [4.399, 0.468, 1.025], [9.544, 3.959, 3.557], [8.246, 6.952, 2.733], [7.507, 2.247, 3.362], [8.22, 0.893, 8.802], [2.517, 2.416, 2.28], [9.856, 9.211, 8.859], [2.735, 7.583, 1.37], [1.728, 4.572, 3.944], [1.556, 5.627, 6.693], [8.388, 2.914, 6.204], [4.802, 6.581, 8.933], [2.391, 2.272, 10.568], [6.885, 5.078, 10.358], [5.665, 0.815, 7.272], [4.053, 6.086, 6.232], [1.908, 0.731, 4.839], [6.821, 8.437, 0.475], [2.754, 7.835, 8.326], [6.096, 3.923, 6.788], [0.361, 3.488, 7.133], [7.662, 2.183, 0.477], [4.094, 4.143, 8.464], [7.369, 5.949, 7.571], [1.473, 10.298, 6.962], [1.879, 10.399, 9.742], [0.209, 1.637, 1.013], [8.936, 10.528, 0.727], [4.83, 4.269, 3.521], [9.186, 5.09, 0.734], [10.356, 5.839, 8.543]], "Si": [[1.954, 1.223, 9.373], [7.021, 1.496, 9.78], [4.345, 8.159, 8.738], [5.315, 4.546, 2.005], [10.303, 7.938, 5.246], [4.059, 7.295, 2.209], [1.381, 2.693, 1.192], [0.095, 5.082, 7.117], [7.682, 6.903, 4.234], [1.212, 8.076, 1.129], [1.507, 9.982, 5.331]]}}, "run_times": ["melt and quench on the learned potential PET-MAD-S 1.6 (with VASP's single points, to correct its pressure), 6 runs (98 to 101 atoms): 3,111 to 9,680 s each on 4 vCPUs (AMD EPYC, Intel Xeon).", "r²SCAN+rVV10 relaxation in VASP, 6 runs (98 to 101 atoms): 204 to 615 s each on 16 vCPUs (AMD EPYC, Intel Xeon).", "r²SCAN response to a field in VASP, 4 runs (98 to 101 atoms): 1,022 to 1,532 s each on 16 vCPUs (AMD EPYC, Intel Xeon).", "r²SCAN+rVV10 force constants in VASP, 4 runs (98 to 101 atoms): 485 to 759 s each on 16 vCPUs (AMD EPYC, Intel Xeon).", "r²SCAN+rVV10 elastic constants in VASP, 6 runs (98 to 101 atoms): 823 to 1,363 s each on 16 vCPUs (AMD EPYC, Intel Xeon).", "HSE06 levels in VASP, 4 runs (98 to 101 atoms): 145 to 221 s each on 16 vCPUs (AMD EPYC, Intel Xeon).", "r²SCAN optical spectrum in VASP, 4 runs (98 to 101 atoms): 382 to 922 s each on 16 vCPUs (AMD EPYC, Intel Xeon)."]}